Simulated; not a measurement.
{"formula": "Ti10Ga3Sb3", "space_group": "P-62m", "property": "plasma frequency and Fermi velocity", "method": {"name": "r²SCAN", "program": "The DFT code and BoltzTraP2 26.3.1", "known_error": "In our tests on 28 metals, its plasma frequencies missed the measured ones by 13% in the median and were mostly too high, most of all in the magnets Fe and FeSn, at 1.7 and 2.6 times the measured."}, "notes": ["BoltzTraP2 interpolated the bands from 171 irreducible k-points. The sums over the Fermi surface are at 300 K, without spin–orbit coupling. The plasma frequency is Drude's, unscreened. All electrons are taken to have one mean free path λ, which isn't calculated. Correlations that make electrons heavier are left out."], "values": {"plasma_frequency_eV": 2.11, "rms_fermi_velocity_1e5_m_per_s": 2.27, "resistivity_times_mean_free_path_1e-16_ohm_m2": 26.2, "lowest_plasma_frequency_eV": 1.83, "highest_plasma_frequency_eV": 2.6, "resistivity_times_mean_free_path_along_best_axis_1e-16_ohm_m2": 18.8, "resistivity_times_mean_free_path_along_worst_axis_1e-16_ohm_m2": 32.7}, "structure": {"cell": {"a": 7.812, "c": 5.31}, "sites": [["Ti", "3f", 0.2502, 0, 0], ["Ti", "3g", 0.7601, 0, 0.5], ["Ti", "4h", "1/3", "2/3", 0.2398], ["Ga", "3f", 0.6138, 0, 0], ["Sb", "3g", 0.3971, 0, 0.5]], "relaxed_in": "r²SCAN", "starting_structure": "a calculated one from the Materials Project"}, "ground_state": {"method": "r²SCAN", "program": "dft", "energy_above_hull_meV_per_atom": 48, "magnetic_order": "none"}, "notes_on_the_results": {"notes": ["The plasma frequency is 1.83 eV in the ab plane and 2.60 along c, with a root mean square of 2.11. On their own k-mesh, these sums have 0.58 states per eV and atom at the Fermi level.", "The resistivity times λ is 32.7 × 10⁻¹⁶ Ω m² in the ab plane and 18.8 along c, with a harmonic mean of 26.2."]}, "run_times": {"this_property": ["r²SCAN single point with band energies, 5 runs (16 atoms, 200 k-points): from 14 s (bands at 35 k-points) to 67 s (bands at 320 k-points) on 16 vCPUs (AMD EPYC), summing to 3.2 min.", "BoltzTraP2, band interpolation and Boltzmann transport, 3 runs (16 atoms, 10 bands): from 3 s (35 irreducible k-points) to 4 s (171 irreducible k-points) on 4 vCPUs (AMD EPYC), summing to 11 s.", "Together these used 52 vCPU-minutes."]}}